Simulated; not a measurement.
{"formula": "C15H13NO2", "space_group": "P-1", "property": "Bader charges", "method": {"name": "r²SCAN+rVV10, with Bader's analysis of the density", "program": "our DFT code", "known_error": "In our tests on over 100 crystals, our DFT code's and VASP's mean charges of an element differed by 0.01 e in the median, and by about 0.3 e at most, in perchlorates, where our DFT code's match a calculation with all the electrons."}, "notes": ["Sites are numbered by element in the order of the structure's list, and are given only where an element's atoms differ by 0.05 e or more.", "A Bader charge is not an oxidation state: in a salt it's usually smaller, and in an alloy it also counts how the atoms share the space.", "Our own script averages the atoms' charges, and gives any maximum of the density on a bond between two like atoms of a non-metal or metalloid to those atoms."], "caution": "The crystal's structure or ground state is in some doubt; see the notes after the results.", "values": {"mean_charges_e": {"C": 0.0, "H": 0.05, "O": -0.51, "N": 0.32}, "charges_of_unlike_sites_e": {"C1": 0.02, "C2": 0.26, "C3": 0.0, "C4": -0.02, "C5": -0.01, "C6": 0.0, "C7": -0.03, "C8": -0.01, "C9": -0.03, "C10": -0.02, "C11": 0.01, "C12": -0.04, "C13": -0.05, "C14": -0.05, "C15": -0.04, "H1": 0.11, "H2": 0.08, "H3": 0.08, "H4": 0.03, "H5": 0.05, "H6": 0.03, "H7": 0.03, "H8": 0.04, "H9": 0.07, "H10": 0.03, "H11": 0.04, "H12": 0.05, "H13": 0.03}, "mean_basin_volumes_Å3": {"C": 10.3, "H": 6.3, "O": 16.8, "N": 7.1}}, "structure": {"cell": {"a": 6.922, "b": 7.393, "c": 12.025, "alpha": 98.32, "beta": 99.36, "gamma": 110.57}, "sites": [["C", "2i", 0.0086, 0.1884, 0.2042], ["C", "2i", 0.0008, 0.9812, 0.7561], ["C", "2i", 0.076, 0.0274, 0.36], ["C", "2i", 0.0914, 0.3679, 0.2829], ["C", "2i", 0.1613, 0.2075, 0.437], ["C", "2i", 0.1694, 0.3823, 0.4008], ["C", "2i", 0.2543, 0.5742, 0.4791], ["C", "2i", 0.316, 0.6494, 0.0691], ["C", "2i", 0.3288, 0.6093, 0.5943], ["C", "2i", 0.4091, 0.8407, 0.157], ["C", "2i", 0.4162, 0.7986, 0.6753], ["C", "2i", 0.4148, 0.0178, 0.1272], ["C", "2i", 0.4247, 0.9772, 0.6449], ["C", "2i", 0.4913, 0.8473, 0.2727], ["C", "2i", 0.4979, 0.8055, 0.7911], ["H", "2i", 0.0481, 0.822, 0.8867], ["H", "2i", 0.0931, 0.5004, 0.2538], ["H", "2i", 0.0678, 0.8924, 0.3873], ["H", "2i", 0.1544, 0.5625, 0.0746], ["H", "2i", 0.2238, 0.2136, 0.5267], ["H", "2i", 0.2553, 0.6968, 0.4388], ["H", "2i", 0.3076, 0.673, -0.0187], ["H", "2i", 0.3249, 0.4852, 0.634], ["H", "2i", 0.3498, 0.0177, 0.0388], ["H", "2i", 0.3626, 0.9778, 0.5562], ["H", "2i", 0.4075, 0.5572, 0.0819], ["H", "2i", 0.4925, 0.6691, 0.8166], ["H", "2i", 0.4898, 0.7112, 0.2973], ["O", "2i", 0.1238, 0.3217, 0.796], ["O", "2i", 0.1421, 0.1767, 0.9396], ["N", "2i", 0.0942, 0.1715, 0.8358]], "relaxed_in": "r²SCAN+rVV10", "starting_structure": "a measured one from the Crystallography Open Database"}, "ground_state": {"method": "r²SCAN+rVV10", "program": "our DFT code", "energy_above_hull_meV_per_atom": 277, "magnetic_order": "none"}, "notes_on_the_results": {"notes": ["The remaining notes are on the crystal's structure and ground state.", "Its volume ends 8% smaller than in the measured structure from which it began. The calculation leaves out thermal and zero-point expansion.", "In our tests on crystals of molecules, so narrow a gap in r²SCAN+rVV10 was typically 25 to 40% narrower than HSE06's, which may itself be too narrow."]}, "run_times": {"this_property": ["Our DFT code, r²SCAN+rVV10 single point with Bader charges (62 atoms, 90 k-points): 52 s on 16 vCPUs (Intel Xeon)."]}}